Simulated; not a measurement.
{"formula": "Cs2NaCuCl6", "space_group": "Fm-3m", "property": "magnetic ground state among collinear orders", "method": {"name": "r²SCAN+rVV10", "program": "dft", "known_error": "On insulators without a U in our tests, it told rightly whether a magnet has a net moment or is an antiferromagnet in 124 of 135, missed measured ordered moments by 0.4 μB on average, and gave an order to 9 of 22 that really have none. Its competing phases and elements may have used any of our builds. Put on one zero, their energies agreed within 0.13 meV per atom in nine of ten, but about one magnetic run in fifty ended in another state."}, "notes": ["The moments are spins alone, and a site's is that within a sphere whose radius is about 0.4 of its atom's shortest bond.", "Without a U, the gap in r²SCAN+rVV10 of a compound with moments on an open d shell can be several times too narrow."], "caution": "Some of these results are doubtful; see the notes after them.", "values": {"magnetic_order": "antiferromagnetic", "kind_of_order_is_decided_in_this_method": true, "net_moment_μB_per_formula_unit": 0.0, "site_moments_μB": {"Cu": [0.83, -0.83], "Cl": [0.14, -0.14]}, "list_of_orders": [{"order": "the ground state's order (spins opposed in 2/3 of the Cu–Cu pairs at 7.21 Å)", "energy_meV_per_magnetic_atom": -22}, {"order": "spins opposed in half of the Cu–Cu pairs at 7.21 Å", "energy_meV_per_magnetic_atom": -18.3}, {"order": "parallel spins", "energy_meV_per_magnetic_atom": 0}, {"order": "no moments", "energy_meV_per_magnetic_atom": 411}]}, "structure": {"cell": {"a": 10.193}, "sites": [["Cs", "8c", 0.25, 0.25, 0.25], ["Na", "4a", 0, 0, 0], ["Cu", "4b", 0.5, 0.5, 0.5], ["Cl", "24e", 0.2689, 0, 0]], "relaxed_in": "r²SCAN+rVV10", "starting_structure": "a calculated one from the Alexandria database"}, "ground_state": {"method": "r²SCAN+rVV10", "program": "dft", "energy_above_hull_meV_per_atom": 12}, "notes_on_the_results": {"notes": ["By their coarse meshes of k-points, the list's energies can be several meV off.", "Spins are opposed in 2/3 of the Cu–Cu pairs at 7.21 Å and in none at 10.19 Å. The spins form alternating (100) layers, 5.1 Å apart. With its spins parallel, the net moment is 2.00 μB per formula unit, which counts the spin outside the spheres too.", "This is the lowest state found from four collinear starts. The list's distances and energies, per Cu, are from rougher runs with fewer k-points, on the structure relaxed from parallel spins. With the full k-points, and relaxed only where that promised a gain, this state lies 22 meV per Cu below parallel spins. Relaxing this order promised next to no gain, so its structure is the one to which the parallel start relaxed. In the list, the state at +411 is a metal."]}}